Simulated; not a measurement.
{"material": "amorphous La₀.₆Nb₀.₄O₁.₉ on GaN", "family": "amorphous insulators on GaN and silicon carbide", "design": {"channel": "GaN", "host": "La", "guest": "Nb", "share": 0.4, "nitrogen": 0}, "what": "one cell of amorphous La₀.₆Nb₀.₄O₁.₉", "formula": "La19Nb13O61", "method": "Quenched from the melt with the learned potential PET-MAD, which also gave the vibrations, and relaxed with its cell in r²SCAN (our DFT code). The gap with vibrations is from one snapshot, so its difference from the gap at rest is noisy. A gap is at Γ. It passes over one filled level for every 20 anions, and up to as many empty ones that are spread over fewer than ten atoms. The optical permittivity is from r²SCAN in VASP.", "check_against_measurements": {"summary": "Barriers for holes were compared with 18 photoemission values from three groups, mostly of simple oxides on GaN. A change of insulator within one group's values was 0.63 eV off, against 1.03 eV for predicting no change, but among the metal oxides alone it was hardly better than predicting no change. Barriers for electrons failed the same check (1.6 eV off, no better than no change), and oxynitrides, the interface's own dipole and the other properties are unchecked.", "properties": {"barrier for holes": {"bar": "missed, with an error in a change of 0.63 eV, where 0.5 was allowed and predicting no change gives 1.03", "least_change_taken_as_resolved": "0.65 eV"}}, "failed": {"barrier for electrons": "an error in a change of 1.63 eV, against a bar of 0.50 and 1.60 for predicting no change"}}, "known_limit": "Against 12 measured cases on GaN and SiC, ten of this method's conduction edges were within about 0.8 eV, as often high as low. MgO's was about 3 eV too low, and that of an oxide of Al and Ti 1.5 eV too high. So a change in the barrier for electrons between insulators was no better than predicting none.", "caveats": ["By our own rule, a cell is partly crystallised if its cations' strongest Bragg peak is over half a perfect crystal's. Glassy ones have 0.15 to 0.4 of it, and some lie between.", "The hybrid's gaps of these glasses can miss those of real films by about 2 eV either way. Silica's is 9.9 eV against a measured 8.9 (Afanas'ev and Stesmans, 2000), and MgO's barriers on GaN are 2.3 eV for holes and 0.1 for electrons, against a measured 1.2 and 2.8 (Supardan and colleagues, 2019)."], "quench_ps": 14.4, "partly_crystallised": false, "density_g_cm3": 5.574, "optical_permittivity_zz": 4.262, "gap_ev": {"r2scan": 3.691, "hse06": 4.731, "dielectric_dependent_pbe0": 5.359, "dielectric_dependent_pbe0_with_vibrations": 5.129}, "cations": {"La": {"anions_around": 7.211, "median_bond_angstrom": 2.514}, "Nb": {"anions_around": 5.385, "median_bond_angstrom": 1.95}}, "largest_force_left_ev_angstrom": 0.058, "structure_from_learned_potential": {"lattice_angstrom": [[11.351, 0.0, 0.0], [0.0, 11.351, 0.0], [0.0, 0.0, 11.351]], "sites_fractional": [["O", 0.2023, 0.8612, 0.6217], ["O", 0.0628, 0.4545, 0.9471], ["O", 0.587, 0.4709, 0.2671], ["Nb", 0.0234, 0.2023, 0.6222], ["La", 0.7857, 0.0925, 0.2735], ["La", 0.1425, 0.2398, 0.9541], ["O", 0.6961, 0.7517, 0.2074], ["O", 0.9018, 0.9457, 0.3356], ["La", 0.4815, 0.4794, 0.4549], ["O", 0.6906, 0.1569, 0.8335], ["O", 0.818, 0.95, 0.7038], ["Nb", 0.2338, 0.9953, 0.2038], ["La", 0.0658, 0.515, 0.7232], ["La", 0.2216, 0.7705, 0.9629], ["O", 0.9307, 0.4916, 0.5346], ["O", 0.1614, 0.2066, 0.5251], ["O", 0.379, 0.5371, 0.6481], ["La", 0.5631, 0.9148, 0.1127], ["O", 0.3638, 0.1052, 0.5979], ["Nb", 0.8096, 0.2557, 0.8728], ["La", 0.8427, 0.9578, 0.9091], ["O", 0.353, 0.197, 0.2555], ["O", 0.3398, 0.3341, 0.5106], ["O", 0.4321, 0.7696, 0.0068], ["O", 0.7327, 0.113, 0.4892], ["O", 0.7644, 0.9797, 0.1033], ["O", 0.3602, 0.7189, 0.4794], ["La", 0.5502, 0.4348, 0.7904], ["O", 0.4712, 0.0972, 0.0205], ["O", 0.4425, 0.7567, 0.7119], ["O", 0.2323, 0.123, 0.7878], ["O", 0.5942, 0.8948, 0.8947], ["O", 0.3326, 0.4731, 0.2989], ["O", 0.9431, 0.2116, 0.4845], ["Nb", 0.0884, 0.4952, 0.1088], ["Nb", 0.6894, 0.3499, 0.1635], ["La", 0.4905, 0.1386, 0.4137], ["La", 0.0413, 0.9168, 0.4754], ["O", 0.9663, 0.5995, 0.1151], ["O", 0.1562, 0.6042, 0.539], ["O", 0.0831, 0.9041, 0.8634], ["Nb", 0.0081, 0.6086, 0.441], ["O", 0.2224, 0.0908, 0.0717], ["La", 0.8301, 0.5983, 0.9469], ["Nb", 0.3028, 0.6777, 0.6358], ["O", 0.7029, 0.8353, 0.514], ["O", 0.4155, 0.2778, 0.7593], ["O", 0.1467, 0.0431, 0.3296], ["O", 0.6055, 0.9892, 0.3141], ["O", 0.7821, 0.3195, 0.2957], ["O", 0.3208, 0.3266, 0.0412], ["Nb", 0.1839, 0.9632, 0.7526], ["La", 0.7643, 0.6554, 0.6207], ["O", 0.5606, 0.0005, 0.6307], ["O", 0.7502, 0.4103, 0.8618], ["O", 0.6666, 0.6747, 0.8189], ["O", 0.2255, 0.5939, 0.0955], ["O", 0.5427, 0.3587, 0.0513], ["O", 0.5756, 0.3012, 0.4685], ["O", 0.0696, 0.752, 0.3485], ["O", 0.7339, 0.5146, 0.1207], ["La", 0.1967, 0.3221, 0.3416], ["O", 0.9447, 0.1616, 0.9136], ["O", 0.1367, 0.3143, 0.7157], ["La", 0.5265, 0.8146, 0.3975], ["O", 0.0394, 0.0429, 0.6585], ["O", 0.9433, 0.7311, 0.5338], ["O", 0.6349, 0.6312, 0.4258], ["O", 0.0947, 0.3348, 0.1529], ["O", 0.8868, 0.7886, 0.9926], ["O", 0.4725, 0.5806, 0.9021], ["Nb", 0.435, 0.2299, 0.1092], ["O", 0.0934, 0.5188, 0.3078], ["La", 0.7697, 0.3303, 0.517], ["O", 0.6516, 0.4794, 0.6207], ["Nb", 0.7134, 0.9803, 0.5854], ["O", 0.5835, 0.2178, 0.2151], ["O", 0.3798, 0.9381, 0.2551], ["O", 0.4605, 0.6934, 0.2474], ["O", 0.8902, 0.2787, 0.7098], ["Nb", 0.2965, 0.2455, 0.6417], ["La", 0.4383, 0.539, 0.1088], ["Nb", 0.5194, 0.7447, 0.8574], ["La", 0.9189, 0.8015, 0.1946], ["O", 0.1636, 0.8537, 0.1492], ["La", 0.2558, 0.6728, 0.3037], ["O", 0.8588, 0.613, 0.3301], ["O", 0.7812, 0.2698, 0.0499], ["O", 0.9041, 0.6094, 0.764], ["O", 0.2057, 0.6642, 0.7764], ["La", 0.4692, 0.0663, 0.805], ["O", 0.3192, 0.9121, 0.8371], ["Nb", 0.704, 0.6041, 0.275]]}, "structure_after_r2scan": {"lattice_angstrom": [[11.377, -0.324, -0.184], [-0.324, 11.273, -0.098], [-0.184, -0.098, 11.216]], "sites_fractional": [["O", 0.1853, 0.8608, 0.632], ["O", 0.0481, 0.4502, 0.9509], ["O", 0.5801, 0.4634, 0.2686], ["Nb", 0.0314, 0.1995, 0.6195], ["La", 0.798, 0.1007, 0.2865], ["La", 0.1359, 0.2509, 0.9571], ["O", 0.6834, 0.7557, 0.2148], ["O", 0.9236, 0.9624, 0.3315], ["La", 0.4887, 0.4614, 0.4597], ["O", 0.7097, 0.1317, 0.8126], ["O", 0.7826, 0.8865, 0.7184], ["Nb", 0.2436, 0.0176, 0.1905], ["La", 0.0581, 0.509, 0.7229], ["La", 0.2238, 0.7736, 0.9641], ["O", 0.9184, 0.5112, 0.5387], ["O", 0.1634, 0.1474, 0.5286], ["O", 0.3841, 0.5519, 0.6377], ["La", 0.5691, 0.935, 0.1133], ["O", 0.3638, 0.0775, 0.6154], ["Nb", 0.815, 0.2481, 0.871], ["La", 0.8409, 0.95, 0.9118], ["O", 0.3538, 0.1958, 0.2433], ["O", 0.3475, 0.2987, 0.5054], ["O", 0.4327, 0.7775, 0.0119], ["O", 0.7956, 0.1188, 0.5233], ["O", 0.7704, 0.9874, 0.1119], ["O", 0.3573, 0.7551, 0.4942], ["La", 0.55, 0.4379, 0.7957], ["O", 0.4796, 0.0963, 0.997], ["O", 0.4326, 0.7794, 0.7379], ["O", 0.1775, 0.1372, 0.771], ["O", 0.6072, 0.8888, 0.9031], ["O", 0.3221, 0.464, 0.3161], ["O", 0.9819, 0.2667, 0.4803], ["Nb", 0.0809, 0.4963, 0.1228], ["Nb", 0.6822, 0.3462, 0.1612], ["La", 0.4785, 0.1275, 0.4083], ["La", 0.0741, 0.9378, 0.4621], ["O", 0.9659, 0.603, 0.1169], ["O", 0.1576, 0.6095, 0.5369], ["O", 0.0604, 0.8926, 0.8677], ["Nb", 0.0009, 0.6246, 0.4406], ["O", 0.2562, 0.1086, 0.0506], ["La", 0.8337, 0.5836, 0.9487], ["Nb", 0.2984, 0.6837, 0.6367], ["O", 0.7373, 0.8487, 0.4854], ["O", 0.4171, 0.2617, 0.7638], ["O", 0.1479, 0.0783, 0.3004], ["O", 0.6157, 0.9998, 0.3223], ["O", 0.778, 0.3246, 0.2973], ["O", 0.319, 0.3377, 0.0358], ["Nb", 0.154, 0.9637, 0.7576], ["La", 0.772, 0.6693, 0.6287], ["O", 0.575, 0.9862, 0.5904], ["O", 0.7471, 0.3957, 0.8463], ["O", 0.6565, 0.6539, 0.8213], ["O", 0.2203, 0.5956, 0.1044], ["O", 0.5384, 0.3567, 0.0412], ["O", 0.5884, 0.2834, 0.4655], ["O", 0.0767, 0.7555, 0.3425], ["O", 0.7217, 0.5189, 0.1217], ["La", 0.1794, 0.3081, 0.3498], ["O", 0.9404, 0.1572, 0.9306], ["O", 0.1549, 0.3282, 0.6734], ["La", 0.538, 0.8176, 0.4026], ["O", 0.001, 0.0304, 0.647], ["O", 0.9546, 0.748, 0.5326], ["O", 0.6355, 0.6319, 0.4329], ["O", 0.0914, 0.3292, 0.1533], ["O", 0.8605, 0.7797, 0.0011], ["O", 0.4595, 0.5762, 0.9106], ["Nb", 0.4253, 0.2223, 0.0894], ["O", 0.0827, 0.514, 0.3068], ["La", 0.7778, 0.3368, 0.5286], ["O", 0.6506, 0.4771, 0.6208], ["Nb", 0.737, 0.9748, 0.5877], ["O", 0.5766, 0.2085, 0.1988], ["O", 0.3775, 0.9519, 0.2603], ["O", 0.4539, 0.6829, 0.2622], ["O", 0.918, 0.2836, 0.7249], ["Nb", 0.2993, 0.223, 0.6445], ["La", 0.4269, 0.5264, 0.1143], ["Nb", 0.5222, 0.7361, 0.8701], ["La", 0.9135, 0.807, 0.1968], ["O", 0.1569, 0.8807, 0.1317], ["La", 0.2593, 0.6606, 0.3225], ["O", 0.8553, 0.6237, 0.3277], ["O", 0.7768, 0.2787, 0.0449], ["O", 0.9093, 0.616, 0.7678], ["O", 0.2076, 0.6594, 0.7799], ["La", 0.4839, 0.0337, 0.7864], ["O", 0.2942, 0.9397, 0.8453], ["Nb", 0.6953, 0.6075, 0.2774]]}, "run_times": ["r²SCAN and HSE06 on the channel's crystal in our DFT code (4 atoms): 11 s on 16 vCPUs (Intel Xeon).", "melt, quench and vibrations of the glass with PET-MAD, 6 runs (93 atoms): 1,767 to 1,867 s each on 4 vCPUs (AMD EPYC).", "r²SCAN relaxation of the glass in our DFT code, 6 runs (93 atoms): 108 to 1,068 s each on 16 vCPUs (AMD EPYC, Intel Xeon).", "levels of the glass in our DFT code, once with HSE06 and twice with dielectric-dependent PBE0, 6 runs (93 atoms): 224 to 519 s each on 16 vCPUs (AMD EPYC, Intel Xeon).", "melt and quench of the insulator on the channel with PET-MAD, 10 runs (276 atoms): 713 to 1,403 s each on 16 vCPUs (AMD EPYC, Intel Xeon).", "r²SCAN relaxation of the stack in our DFT code, 10 runs (366 atoms): 435 to 1,606 s each on 16 vCPUs (AMD EPYC, Intel Xeon)."]}